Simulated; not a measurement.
{"formula": "Li3Rh2Zn", "space_group": "Fddd", "property": "optical response and colour of a metal", "method": {"name": "r²SCAN", "program": "dft", "known_error": "In our tests on 21 metals, its reflectance near 633 nm missed the measured one by 4 percentage points in the median, but by 19 to 28 in copper, TiN and AuAl₂, and in an earlier test by 38 in VN."}, "notes": ["The spectrum is that of independent particles, without local fields or spin–orbit coupling. The free electrons' damping isn't calculated, but taken as 0.1 eV. The transitions between bands are smeared by 0.1 eV, and their lifetimes, which would smooth peaks and dips, are left out.", "A reflectance is a flat surface's at normal incidence, and the colour is that of its mirror reflection in daylight. They and ε are means over polarisations. The film is free-standing and has that mean ε, and the sunlight is AM1.5G. The sphere is far smaller than the wavelength, and a value for a range is a mean over photon energy. The dip is the lowest clear local minimum from 390 to 750 nm, and its place is only rough.", "The lowest plasmon is taken as the first energy at which ε₁ rises through zero with an ε₂ under 2, or under 5 if that zero is sharp. The strongest peak of energy loss can lie far higher. Over 8 eV ε₁ often grazes zero, so the plasmon can be many eV wide, and another zero could have counted. Its energy hasn't been tested against measurement."], "values": {"unscreened_plasma_energy_of_free_electrons_eV": 3.2, "least_unscreened_plasma_energy_over_polarisations_eV": 2.17, "polarisation_of_plasmon_and_onset": "along c", "lowest_plasmon_eV": 8.04, "interband_onset_eV": null, "reflectance_percent": {"450 nm": 58, "550 nm": 58, "633 nm": 56, "650 nm": 55}, "permittivity_at_633_nm": {"ε1": 3.8, "ε2": 21}, "dip_in_reflectance": {"wavelength_nm": 690, "reflectance_percent": 55}, "interband_ε2": {"0.5 eV": 52, "0.75 eV": 36, "1 eV": 28, "1.25 eV": 26, "1.5 eV": 23, "2 eV": 22, "3 eV": 13, "5 eV": 3.6}, "colour_CIELAB": {"L*": 81, "a*": -2, "b*": 0, "C*": 2}, "sunlight_absorbed_by_an_opaque_piece_percent": 42, "daylight_through_a_10_nm_film_percent": 20, "width_of_hyperbolic_range_eV": 0.0, "absorption_of_a_small_sphere_in_water_um2_per_um3": {"400 to 700 nm": 15, "700 to 1350 nm": 4.8}, "mean_interband_ε2_from_800_to_2500_nm": 31}, "structure": {"origin_choice": 2, "cell": {"a": 5.565, "b": 7.049, "c": 16.305}, "sites": [["Li", "8a", 0.125, 0.125, 0.125], ["Li", "16g", 0.125, 0.125, 0.2946], ["Rh", "16g", 0.125, 0.125, 0.4647], ["Zn", "8b", 0.125, 0.125, 0.625]], "relaxed_in": "r²SCAN", "starting_structure": "a calculated one from the Alexandria database"}, "ground_state": {"method": "r²SCAN", "program": "dft", "energy_above_hull_meV_per_atom": 27, "magnetic_order": "none"}, "notes_on_the_results": {"notes": ["The free electrons' plasma energy is 3.20 eV (2.2 along a, 2.4 along b and 4.5 along c). The plasmon is given for light polarised along c, where the crystal conducts best. With the transitions between bands, the lowest plasmon lies at 8.04 eV, where that polarisation's ε₁ rises through zero and ε₂, with the free electrons' part, is 1.8.", "For light polarised along c, the ε₂ of the transitions between bands is already over 1 at 0.3 eV, the lowest energy that is looked at, so no onset is given. A clear window, in which it stays under 1 just above the plasmon, is looked for only where the plasmon lies under 5 eV.", "At 633 nm, by axis, ε is 9.2 + 20i along a, 13 + 25i along b and −11 + 19i along c. Depending on the polarisation, it reflects 49% along a, 53% along b and 66% along c, a contrast of 17 points.", "The absorption of a small sphere of it in water has no strong, clear peak between 0.5 and 5 eV, but rises to 136 μm² per μm³ by 5 eV. The sphere's plasmon needs ε₁ near −3.5 and a small ε₂.", "From 0.49 eV to 2.47 eV, ε₁ is negative for one polarisation and positive for another. But to count as hyperbolic it has to be larger in size than ε₂ in both, and no such range is 0.05 eV wide. Within that stretch it comes nearest at 1.85 eV, where ε is 8.6 + 19i along a, 12 + 21i along b and −12 + 20i along c."]}, "run_times": {"this_property": ["r²SCAN single point with independent-particle optics (12 atoms, 384 k-points, 192-point k-mesh for the optics, 127 bands, k·p interpolation between the k-points): 2.2 min on 4 vCPUs (Intel Xeon)."]}}